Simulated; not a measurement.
{"formula": "C8H24F6N7NiP", "space_group": "P-1", "property": "Bader charges", "method": {"name": "r²SCAN+rVV10, with Bader's analysis of the density", "program": "our DFT code", "known_error": "In our tests on over 100 crystals, our DFT code's and VASP's mean charges of an element differed by 0.01 e in the median, and by about 0.3 e at most, in perchlorates, where our DFT code's match a calculation with all the electrons."}, "notes": ["Sites are numbered by element in the order of the structure's list, and are given only where an element's atoms differ by 0.05 e or more.", "A Bader charge is not an oxidation state: in a salt it's usually smaller, and in an alloy it also counts how the atoms share the space.", "Our own script averages the atoms' charges, and gives any maximum of the density on a bond between two like atoms of a non-metal or metalloid to those atoms.", "The remaining notes are on the crystal's structure and ground state.", "r²SCAN makes azides too stable beside N₂. So an azide can seem stable though the real one would release energy by giving off N₂.", "Without a U, the gap in r²SCAN+rVV10 of a compound with moments on an open d shell can be several times too narrow.", "r²SCAN+rVV10 can choose the wrong magnetic order, or give one to a crystal that really has none."], "values": {"mean_charges_e": {"Ni": 1.21, "C": 0.31, "P": 3.99, "N": -0.73, "H": 0.1, "F": -0.83}, "charges_of_unlike_sites_e": {"N1": -0.2, "N2": -1.12, "N3": -1.07, "N4": -0.28, "H1": 0.04, "H2": 0.06, "H3": 0.43, "H4": 0.43, "H5": 0.03, "H6": 0.03, "H7": 0.03, "H8": 0.02, "H9": 0.04, "H10": 0.05, "H11": 0.03, "H12": 0.03}, "mean_basin_volumes_Å3": {"Ni": 9.3, "C": 8.0, "P": 2.1, "N": 11.2, "H": 5.8, "F": 14.4}}, "structure": {"cell": {"a": 6.262, "b": 8.582, "c": 8.578, "alpha": 115.95, "beta": 91.28, "gamma": 109.91}, "sites": [["Ni", "1a", 0, 0, 0], ["C", "2i", 0.1098, 0.3744, 0.3381], ["C", "2i", 0.1371, 0.3829, 0.0626], ["C", "2i", 0.1651, 0.2784, 0.8741], ["C", "2i", 0.4436, 0.3586, 0.2165], ["P", "1f", 0.5, 0, 0.5], ["N", "1d", 0.5, 0, 0], ["N", "2i", 0.0232, 0.0757, 0.8008], ["N", "2i", 0.1915, 0.302, 0.1715], ["N", "2i", 0.298, 0.9407, 0.9579], ["H", "2i", 0.0437, 0.6334, 0.9379], ["H", "2i", 0.0781, 0.6734, 0.6908], ["H", "2i", 0.1405, 0.9521, 0.2517], ["H", "2i", 0.0892, 0.0005, 0.7012], ["H", "2i", 0.1156, 0.3357, 0.7941], ["H", "2i", 0.158, 0.3207, 0.4216], ["H", "2i", 0.1897, 0.5286, 0.4093], ["H", "2i", 0.2461, 0.534, 0.1226], ["H", "2i", 0.3449, 0.2953, 0.8692], ["H", "2i", 0.479, 0.2871, 0.2862], ["H", "2i", 0.5278, 0.5111, 0.3021], ["H", "2i", 0.4842, 0.6803, 0.9026], ["F", "2i", 0.2426, 0.8658, 0.4958], ["F", "2i", 0.4024, 0.1557, 0.5103], ["F", "2i", 0.4426, 0.9017, 0.2861]], "relaxed_in": "r²SCAN+rVV10", "starting_structure": "a measured one from the Crystallography Open Database"}, "ground_state": {"method": "r²SCAN+rVV10", "program": "our DFT code", "energy_above_hull_meV_per_atom": 182, "magnetic_order": "antiferromagnetic"}, "notes_on_the_results": {"notes": ["The remaining notes are on the crystal's structure and ground state.", "Its volume ends 10% smaller than in the measured structure from which it began. The calculation leaves out thermal and zero-point expansion."]}, "run_times": {"this_property": ["Our DFT code, r²SCAN+rVV10 single point with Bader charges (94 atoms, 60 k-points, spin-polarised): 4.0 min on 16 vCPUs (AMD EPYC)."]}}